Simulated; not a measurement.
{"material": "Pm-3m ErMg(111) on P6/mmm ThIr₅(0001)", "family": "joints between two conductors", "design": {"substrate": "ThIr5", "film": "ErMg", "fit": 1}, "method": "One abrupt interface between two stoichiometric slabs in vacuum, at 0 K, with the film strained to the substrate. Indices are on the axes of each space group's standard setting. Each crystal was relaxed beforehand in r²SCAN+rVV10 in VASP. The learned potential PET-MAD ranked its faces and endings, and with D3 chose the arrangement, and but for magnetic metals and some other magnets set the film's thinning and inner displacements and each slab's far face, which DFT holds as they are. r²SCAN+rVV10 in our DFT code (PAW, 480 eV, dipole correction) relaxed up to 6 Å on each side of the interface, and the same atoms of each slab alone, for up to three pairs of endings. The values are those of the pair with the highest work of separation less the cost of its two cuts, which is the potential's less what the bare slabs gain in DFT.", "check_against_measurements": {"summary": "The works were compared with published values for 30 pairs. The 6 pairs of solid elements, whose values rest on estimated surface energies, were 0.27 J/m² off (root mean square), but the 24 of a metal on a carbide, nitride or boride, mostly measured as liquid drops and then raised by 28% (the median by which the solid metals' calculated surface energies exceed their liquids' measured surface tensions), were 1.3 J/m² too high on average, and their differences hardly beat predicting none (1.15 against 1.26 J/m²). The work functions of 41 faces, nearly all of elements, were 0.31 eV off, and 0.11 eV too low on average. Works between other compounds, and the distance, are unchecked. About a fifth of the library was added after this comparison: most of its magnets, ordered alloys and semimetals, every crystal of over 24 atoms, and those with Pr, Nd or a noble gas.", "properties": {"work of separation": {"bar": "missed, with an error in a change of 1.18 J/m², against a bar of 0.45 and 1.44 for predicting no change", "least_change_taken_as_resolved": "1.45 J/m²"}, "contact potential": {"bar": "missed, with an error in a change of 0.41 eV, against a bar of 0.30 and 0.82 for predicting no change", "least_change_taken_as_resolved": "0.45 eV"}}}, "known_limit": "Where our DFT code holds a lanthanide's 4f shell in the core, it uses pslibrary's PAW files with an added f projector. That projector was set by agreement with VASP, so a repeat in VASP isn't wholly independent.", "warnings": ["The 4f electrons of Er are held in the core, as for a trivalent atom, by pslibrary's PAW files with an added f projector that was set by agreement with VASP.", "Nothing tests how far the two crystals would react in time, or whether this interface could be grown. Other faces, endings or oxygen contents can give very different values."], "substrate": {"formula": "ThIr5", "space_group": "P6/mmm", "lattice_lengths_A": [5.281, 5.281, 4.333], "face": "(0001)", "cells_in_the_ending": 1, "outer_planes_before_relaxing": "Ir₃, ThIr₂ at 2.2 Å", "on_the_relaxed_bare_face": "each element's outermost atom lies at a depth of 0.0 Å for Ir and 1.9 Å for Th", "bare_work_function_eV": 5.47}, "film": {"formula": "ErMg", "space_group": "Pm-3m", "lattice_lengths_A": [3.749, 3.749, 3.749], "face": "(111)", "cells_in_the_ending": 1, "outer_planes_before_relaxing": "Er, Mg at 1.1 Å, Er at 2.2 Å", "on_the_relaxed_bare_face": "each element's outermost atom lies at a depth of 0.0 Å for Er and 1.0 Å for Mg", "note": "The lattice lengths are the unstrained crystal's, and the bare levels the strained film's.", "bare_work_function_eV": 2.85}, "fit": "1 cell of ErMg(111) on 1 of ThIr₅(0001), with [1-10] along [11-20], in 24.2 Å² and 30 atoms; the film is strained by −0.4% and −0.4% in the plane and +0.2% along its normal", "values": {"work_of_separation_J_per_m2": 6.46, "shortest_distance_across_A": 2.72, "contact_potential_eV": -2.63}, "standard_errors": {}, "definitions": {"work_of_separation_J_per_m2": "The energy to part the interface into two relaxed slabs, with the film still strained.", "shortest_distance_across_A": "The shortest distance between an atom of the substrate and one of the film.", "contact_potential_eV": "The film's work function less the substrate's, on the bare faces that join."}, "search": ["the learned potential PET-MAD, with D3's dispersion, relaxed 32 placings of 4 pairs of endings, and has a work of separation of 6.13 J/m² for this one", "ThIr₅ ends, before relaxing and in one cell of its face, in Ir₃, ThIr₂ at 2.2 Å", "ErMg ends, before relaxing and in one cell of its face, in Er, Mg at 1.1 Å, Er at 2.2 Å", "the potential has no spin, and was given Y in place of Er"], "other_endings": ["in the same DFT with ErMg ending in Mg, Er at 1.1 Å, Mg at 2.2 Å, which ranks 1.38 J/m² behind: contact potential −1.89 eV and work of separation 5.08 J/m², with a bare work function of 3.58 eV for ErMg and Er–Ir nearest across (its joined cell's furthest atom, of Mg, moved 0.71 Å)"], "bonding": "shortest distance across 2.72 Å (Mg–Ir, the film's atom first); contacts within 1.17 times their covalent radii and 0.7 Å of both atoms' shortest: Mg–Ir 12.4 per nm² at 2.72–2.75 Å, Er–Ir 37.3 per nm² at 2.86–3.23 Å", "structure": {"cell_A": [[5.281, 0.0, 0.0], [-2.641, 4.574, 0.0], [0.0, 0.0, 38.4]], "symbols": "Th Ir Ir Ir Ir Ir Th Ir Ir Ir Ir Ir Th Ir Ir Ir Ir Ir Mg Er Mg Er Mg Er Mg Er Mg Er Mg Er", "substrate_atoms": 18, "positions_from_the_learned_potential_A": [[-2.63, 4.57, 7.69], [0.06, 2.67, 7.32], [2.7, 1.91, 7.32], [-1.18, 2.1, 9.58], [-0.16, 4.57, 9.43], [1.46, 2.47, 9.58], [-2.62, 4.56, 11.94], [0.02, 3.12, 11.65], [2.65, 1.45, 11.65], [-1.2, 2.12, 13.82], [2.47, 0.0, 13.93], [1.44, 2.46, 13.83], [-2.62, 4.57, 15.75], [0.02, 2.98, 16.06], [2.67, 1.58, 16.07], [-1.28, 2.29, 18.23], [0.02, 4.56, 18.15], [1.34, 2.29, 18.22], [0.01, 3.0, 31.08], [2.65, 1.47, 30.03], [2.65, 4.52, 29.24], [0.01, 3.0, 28.01], [2.66, 1.48, 26.84], [2.65, 4.53, 25.79], [0.01, 3.0, 24.71], [2.65, 1.48, 23.62], [2.66, 4.53, 22.54], [0.02, 3.02, 21.03], [2.66, 1.49, 20.44], [-2.62, 4.56, 19.35]], "relaxed_positions_A": [[-2.63, 4.57, 7.69], [0.06, 2.67, 7.32], [2.7, 1.91, 7.32], [-1.18, 2.1, 9.58], [-0.16, 4.57, 9.43], [1.46, 2.47, 9.58], [-2.62, 4.56, 11.94], [0.02, 3.12, 11.65], [2.65, 1.45, 11.65], [-1.27, 2.25, 13.84], [2.63, 0.0, 13.93], [1.36, 2.32, 13.85], [-2.62, 4.57, 15.79], [0.02, 2.99, 16.08], [2.68, 1.57, 16.09], [-1.28, 2.29, 18.24], [0.02, 4.56, 18.18], [1.34, 2.3, 18.23], [0.01, 3.01, 31.03], [2.65, 1.49, 29.99], [2.65, 4.54, 29.19], [0.01, 3.02, 27.96], [2.66, 1.49, 26.79], [2.65, 4.54, 25.75], [0.01, 3.02, 24.66], [2.66, 1.49, 23.61], [2.65, 4.55, 22.52], [0.02, 3.03, 21.02], [2.66, 1.5, 20.48], [-2.62, 4.56, 19.36]], "largest_force_eV_per_A": 0.063}, "run_times": ["structure search with the learned potential PET-MAD and D3 (30 atoms): 87 s on 16 vCPUs (AMD EPYC).", "r²SCAN+rVV10 relaxation of a slab in our DFT code, 5 runs (12 to 30 atoms): 39 to 468 s each on 16 vCPUs (Intel Xeon).", "r²SCAN+rVV10 single point of a slab in our DFT code, 5 runs (12 to 30 atoms): 21 to 165 s each on 16 vCPUs (Intel Xeon)."]}